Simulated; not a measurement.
{"formula": "La4Ni3FeO12", "space_group": "P-1", "property": "electric field gradients and quadrupole couplings", "method": {"name": "r²SCAN+U (U = 2.4 eV on Ni and 2.5 eV on Fe)", "program": "our DFT code", "known_error": "In our tests on 74 crystals, none a known magnet or with a U, 83 quadrupole couplings lay typically 10% from the measured ones, but small ones can be far off, and in four salts with nearly degenerate d orbitals Fe's Mössbauer splittings were mostly 1.6 to 3 times too large."}, "notes": ["The gradients are for atoms at rest. Vzz is the tensor's principal value of largest size. A coupling is the size of eQVzz/h, for the isotope's tabulated quadrupole moment Q (Stone, IAEA, INDC(NDS)-0833, 2021). A site's number counts its element's sites in the structure's order.", "The gradients are those of the magnetic state, whose order, uneven filling of the orbitals or slight distortion can give a site a gradient or an asymmetry that the structure's symmetry forbids. Where it makes a site's atoms differ, the largest is given. An NQR line leaves out the hyperfine field of that order, which would split it.", "The remaining notes are on the crystal's structure and ground state.", "r²SCAN+U can choose the wrong magnetic order, or give one to a crystal that really has none."], "caution": "Some of these results are doubtful; see the notes after them.", "structure": {"cell": {"a": 5.432, "b": 5.429, "c": 9.495, "alpha": 90.89, "beta": 106.21, "gamma": 118.99}, "sites": [["La", "2i", 0.245, 0.1208, 0.3689], ["La", "2i", 0.2538, 0.6271, 0.8807], ["Ni", "1a", 0, 0, 0], ["Ni", "2i", 0.4982, 0.748, 0.2506], ["Fe", "1g", 0, 0.5, 0.5], ["O", "2i", 0.1888, 0.5967, 0.3473], ["O", "2i", 0.1983, 0.1059, 0.8488], ["O", "2i", 0.2423, 0.3991, 0.0988], ["O", "2i", 0.245, 0.9016, 0.5953], ["O", "2i", 0.3081, 0.934, 0.1251], ["O", "2i", 0.3066, 0.4337, 0.6223]], "relaxed_in": "r²SCAN+U (U = 2.4 eV on Ni and 2.5 eV on Fe)", "starting_structure": "a calculated one from the Materials Project"}, "values": {"sites": {"La1": {"Vzz_1e21_V_per_m2": 6.7, "asymmetry": 0.32, "Vzz_axis": "at 83° to its shortest bond (to O)", "isotope": "139La", "quadrupole_coupling_size_MHz": 33.4, "highest_NQR_line_MHz": 7.07}, "La2": {"Vzz_1e21_V_per_m2": 6.1, "asymmetry": 0.61, "Vzz_axis": "at 89° to its shortest bond (to O)", "isotope": "139La", "quadrupole_coupling_size_MHz": 30.4, "highest_NQR_line_MHz": 6.26}, "Ni1": {"Vzz_1e21_V_per_m2": -0.31, "asymmetry": 0.62, "isotope": "61Ni", "quadrupole_coupling_size_MHz": 1.22, "highest_NQR_line_MHz": 0.645}, "Ni2": {"Vzz_1e21_V_per_m2": null}, "Fe": {"Vzz_1e21_V_per_m2": 0.6, "asymmetry": 0.36}, "O1": {"Vzz_1e21_V_per_m2": 8.54, "asymmetry": 0.12, "isotope": "17O", "quadrupole_coupling_size_MHz": 5.28, "highest_NQR_line_MHz": 1.58}, "O2": {"Vzz_1e21_V_per_m2": 10.4, "asymmetry": 0.05, "isotope": "17O", "quadrupole_coupling_size_MHz": 6.44, "highest_NQR_line_MHz": 1.93}, "O3": {"Vzz_1e21_V_per_m2": 10.6, "asymmetry": 0.05, "isotope": "17O", "quadrupole_coupling_size_MHz": 6.58, "highest_NQR_line_MHz": 1.97}, "O4": {"Vzz_1e21_V_per_m2": 8.42, "asymmetry": 0.11, "isotope": "17O", "quadrupole_coupling_size_MHz": 5.21, "highest_NQR_line_MHz": 1.56}, "O5": {"Vzz_1e21_V_per_m2": 10.4, "asymmetry": 0.06, "isotope": "17O", "quadrupole_coupling_size_MHz": 6.41, "highest_NQR_line_MHz": 1.92}, "O6": {"Vzz_1e21_V_per_m2": 8.54, "asymmetry": 0.1, "isotope": "17O", "quadrupole_coupling_size_MHz": 5.29, "highest_NQR_line_MHz": 1.58}}}, "ground_state": {"method": "r²SCAN+U", "program": "our DFT code", "energy_above_hull_meV_per_atom": 2, "magnetic_order": "ferromagnetic"}, "notes_on_the_results": {"notes": ["In 10²¹ V/m², Vzz comes out as −0.21 (asymmetry 0.37) at Ni2. That isn't given as a value, since it changes much with the k-points.", "The gradient at Ni1 is less sure than the known error says. In our repeats of gradients over 0.3 × 10²¹ V/m² that passed our other checks, our DFT code's and VASP's sizes differed by over a quarter at 17 of 48 sites of Ni and 12 of 44 of Ir, against 4% of all others.", "At Ni1, Fe, O1, O2, O3, O4, O5 and O6, a coarser mesh of k-points may change the gradient by up to a quarter, or by 0.04 × 10²¹ V/m² where it is small.", "The remaining notes are on the crystal's structure and ground state.", "The electrons with a U may settle in several states, and this is the lowest that a search found in this cell.", "The crystal comes out as a metal with its U, which suits insulators: a U favours moments, and an order of charges or orbitals that would open a gap can be missed."]}, "run_times": {"this_property": ["Our DFT code, r²SCAN+U single point with electric field gradients, 2 runs (20 atoms, spin-polarised): 2.1 min (450 k-points) and 3.6 min (864 k-points) on 16 vCPUs (AMD EPYC)."]}}